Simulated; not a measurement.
{"formula": "Sr2Co2O5", "space_group": "P4/mmm", "property": "orbital make-up of the electronic states", "method": {"name": "r²SCAN+U (U = 2.3 eV on Co), with Löwdin's projections of the states", "program": "our DFT code", "known_error": "In our tests on eleven compounds of Cr to Ni, VASP's U, which acts on other orbitals than our DFT code's, gave the d states 1 to 9 points more of the valence edge, in one made the lowest empty state another band's, and moved the d states' centre up by up to 0.4 eV and the anion's p down by up to 0.6 in the five where those were compared, while another choice of orbitals often changes a share by 10 to 60% of itself."}, "notes": ["Our DFT code projects the states on free atoms' orbitals, made orthogonal by Löwdin's method, and our own script averages over energy, so counts and shares are approximate.", "A shell's centre is the mean energy of the middle 80% of its filled states, over all its element's atoms, and its marks are the means around their 10% and 90% points. Its count includes its share of the bonds, so a formally empty shell has one too.", "What a shell has below the lowest energy that is counted, as in the 2s bands of N, O and F, is left out, so its count can be short.", "Energies are from the valence-band top, and states are counted down to −12 eV. A shell may have gaps between its marks, so its centre is a mean and needn't be a level. Weight in a distant band can pull a mark far out, and the centre too.", "The U lowers the filled states of the shell that it acts on and raises the empty ones, so these figures depend on its size.", "The shares of the highest filled and the lowest empty state are means over any states that are degenerate with them. Those within 0.3 eV can differ, since a flatter band nearby can outweigh that state.", "The rest of the states lies in shells that aren't named, such as most elements' outer s, or in no orbital, as between the atoms. Most metals' empty p shells aren't projected on, so their neighbours' counts and shares take in part of that weight.", "The empty d shell of Sr is projected on for the shares, and not for the counts.", "The d shell of Sr is wide enough to take in part of the neighbours' states, so its weight in the filled states can be too high.", "The remaining notes are on the crystal's structure and ground state.", "In our tests on oxides, the gap in r²SCAN with a U missed measured ones by 0.5 eV on average, and was about as often too wide as too narrow.", "r²SCAN+U can choose the wrong magnetic order, or give one to a crystal that really has none."], "caution": "The crystal's structure or ground state is in some doubt; see the notes after the results.", "values": {"filled_shells": {"Co 3d": {"electrons_per_atom": 6.9, "centre_eV": -4.48, "lower_mark_eV": -7.1, "upper_mark_eV": -1.3}, "O 2p": {"electrons_per_atom": 5.2, "centre_eV": -2.58, "lower_mark_eV": -5.4, "upper_mark_eV": -0.7}}, "shares_within_0.3_eV_of_the_valence_band_top_percent": {"O 2p": 56, "Co 3d": 40, "Sr 4d": 3, "the rest": 2}, "shares_within_0.3_eV_of_the_conduction_band_bottom_percent": {"Co 3d": 80, "O 2p": 16, "Sr 4d": 1, "the rest": 2}, "shares_of_the_highest_filled_state_percent": {"O 2p": 53, "Co 3d": 44, "Sr 4d": 2, "the rest": 1}, "shares_of_the_lowest_empty_state_percent": {"Co 3d": 71, "O 2p": 13, "Sr 4d": 1, "the rest": 15}}, "structure": {"cell": {"a": 5.57, "c": 3.619}, "sites": [["Sr", "2e", 0, 0.5, 0.5], ["Co", "1a", 0, 0, 0], ["Co", "1c", 0.5, 0.5, 0], ["O", "1b", 0, 0, 0.5], ["O", "4j", 0.2667, 0.2667, 0]], "relaxed_in": "r²SCAN+U (U = 2.3 eV on Co)", "starting_structure": "a calculated one from the Materials Project"}, "ground_state": {"method": "r²SCAN+U", "program": "our DFT code", "energy_above_hull_meV_per_atom": 32, "magnetic_order": "antiferromagnetic", "kind_of_order_is_decided_in_this_method": false}, "notes_on_the_results": {"notes": ["The remaining notes are on the crystal's structure and ground state.", "Another structure of this formula, one from the Materials Project in space group Pnma, lies 31 meV per atom below the crystal.", "The electrons with a U may settle in several states, and this is the lowest that a search found in this cell."]}, "run_times": {"this_property": ["Our DFT code, r²SCAN+U single point with density of states, 2 runs (18 atoms, 144 k-points, 800-point k-mesh for the density of states, spin-polarised): 49 to 81 s each on 16 vCPUs.", "Of these, the runs added for the analysis of the shells (methods run: r²SCAN+U) used 22 vCPU-minutes.", "Of these, the runs added for the analysis of the band edges (methods run: r²SCAN+U) used 13 vCPU-minutes.", "A calculation may also rest on runs that weren't added for it."]}}